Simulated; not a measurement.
{"title": "First ligand exchange, on β-Si₃N₄(0001) with 6.0 NH₂ and 6.0 NH per nm²: AlHMe₂ monomer binds at N–H and loses H as H₂", "sort": "first ligand exchange", "process": "Steps of this sort occur in a precursor's half-cycle of atomic layer deposition. These molecules and this surface are one of many combinations that were calculated for comparison, and need not be a working process.", "equation": "N–H* + AlHMe₂ → N–AlMe₂* + H₂", "notation": "A star marks what is bound to the surface. Me is methyl. AlHMe₂ arrives as a monomer. Such compounds can form dimers or chains, and the energies leave out what it takes to part those.", "surface": "β-Si₃N₄(0001) with 6.0 NH₂ and 6.0 NH per nm²", "molecules": ["AlHMe₂, hydridodimethylaluminium (DMAH)", "H₂, hydrogen"], "series": [{"series": "on several surfaces: AlHMe₂ monomer binds at X–H and loses H as H₂", "what_changes": "the surface", "here": "β-Si₃N₄(0001) with 6.0 NH₂ and 6.0 NH per nm²"}, {"series": "on β-Si₃N₄(0001) with 6.0 NH₂ and 6.0 NH per nm²: AlMe₂L binds at N–H and loses L as HL", "what_changes": "the ligand L", "here": "H (monomer)"}, {"series": "on β-Si₃N₄(0001) with 6.0 NH₂ and 6.0 NH per nm²: a precursor of Al binds at N–H and loses H as H₂", "what_changes": "the rest of the precursor", "here": "AlHMe₂ monomer"}], "method": {"slab": "The slab was cut from the bulk crystal, with five atomic planes. Its lowest layers are held at the bulk's places, and their cut bonds are capped with H. Its top was annealed with the learned potential PET-MAD-S 1.6, and r²SCAN+rVV10 then chose among several forms. The cell has r²SCAN+rVV10's own lattice constants. The crystal's own narrow channels run straight through the slab, to its held back. For this record DFT relaxed all but the 60 held atoms of the slab's 159 (Si₄₅N₆₉H₄₅), in a periodic cell of 13.16 by 13.16 Å at 120° (1.50 nm²) that is 25 Å high. Any DFT that went into making the slab beforehand, as for its lattice constants, was done in our DFT code, another plane-wave PAW code.", "dft": "Plane-wave PAW DFT in VASP 6.6.1, with a cutoff of 500 eV, the Γ point alone, Gaussian smearing of 0.01 eV and a dipole correction. Each gas is one molecule in a box, at the same cutoff. The PAW datasets are VASP's Al, C_GW_new, H_GW, N_GW_new and Si, whose projectors are applied in real space on slabs. Structures were converged on r²SCAN+rVV10's own forces, to 0.03 eV/Å unless a doubt says otherwise, by our optimiser, in which a learned potential only chooses the next point. Each energy is then a single point from a fresh start, with its total moment held at a whole number. Where a closed shell on a slab had orbitals that polarise easily, or a narrow gap, a start with opposed moments was tried too, and a triplet if that won, if the gap was narrow or, in r²SCAN+rVV10, if one atom had filled and empty levels close together. A molecule with a small gap was tried at other total moments. Other methods began from r²SCAN+rVV10's moments, and on a slab kept an open shell's total. The lowest state is given, and that search can miss a lower one. The values in HSE06-D3(BJ), rev-vdW-DF2 and RPBE are such single points on r²SCAN+rVV10's structures, and not those methods' own minima or saddles. RPBE has no dispersion term, so can put a state that dispersion binds, as it does a large adsorbed molecule, far too high. Short launches in RPBE start each run, seed its spins, and print the charges of r²SCAN+rVV10's orbitals, which they then hold still. Their energies and forces, of which VASP can warn, aren't used.", "search": "Paths were searched with the potential PET-MAD (PET-MAD-S 1.6, learned from r²SCAN without spin), with D3(BJ) added. From 9 choices of reacting atoms it relaxed 203 poses with the bonds half made, tried to climb from 32 of them to saddles, and drove the bonds from 20 other starts, and found 43 paths, repeats included. The choices were of these sorts: at an NH₂ bonded to one Si, with that group's own hydrogen; at an NH bonded to two Si, with that group's own hydrogen; at an NH₂ bonded to one Si, with the proton of a neighbour, an NH bonded to two Si; at an NH bonded to two Si, with the proton of a neighbour, an NH₂ bonded to one Si; at an NH bonded to two Si, with that group's own hydrogen, from a start that also touches an NH₂ bonded to one Si; at an NH₂ bonded to one Si, with that group's own hydrogen, from a start that also touches an NH bonded to two Si; at an NH₂ bonded to one Si, with that group's own hydrogen, from a start that also touches an NH₂ bonded to one Si. A second learned potential made 169 further searches for saddles and relaxed 200 poses of the adsorbed gas. 6 of the lowest paths were then tried in DFT. The record gives one that runs downhill from the gas if there is one, and otherwise the lowest, preferring those without side reactions. Each saddle has a negative curvature in DFT, and was followed down on both sides. A lower path, or another reaction altogether, may exist. Any barrier between the gas and the path's start wasn't searched for in DFT.", "clusters": "A value “on a cluster” is the slab's in HSE06-D3(BJ), plus the named method's less HSE06-D3(BJ)'s on C2H18AlN3Si3, which is cut from each structure around the reacting atoms, with H on its 8 cut bonds. A gas is its own cluster. Those runs are PySCF's, all-electron and scalar-relativistic (X2C), with density fitting and no counterpoise correction. The functionals are in x2c-TZVPPall with added diffuse functions, and the VV10 and rVV10 terms are evaluated on densities that were converged without them. CCSD(T) is on restricted Hartree–Fock orbitals in x2c-TZVPPall, with a frozen core, and without the empty natural orbitals that MP2 and HSE06 hardly fill. MP2 adds those orbitals and the step to x2c-QZVPPall with diffuse functions, without extrapolating. Whatever the cluster leaves out, such as most of a molecule's binding by dispersion, stays the hybrid's. As a test of the cut, the change from r²SCAN+rVV10 to HSE06-D3(BJ) in the barrier differs by 0.00 eV between cluster and slab, or 0% of that value. In six other cases, ωB97M-V's values on a cluster lay a mean 0.07 eV (6%) from its values on the whole slab in our DFT code, mostly binding more, and 0.19 eV (25%) for one adsorption.", "zero_point_terms": "They are harmonic, from the vibrations of 18 atoms at and around the reacting bonds, with all the others held. Each is for r²SCAN+rVV10's own states, and needn't suit a method whose value is between others. DFT's are from central differences of 0.03 Å, which soften the turning of an X–H, so that a free H₂'s or HF's reads up to about 200i cm⁻¹. "}, "known_errors": ["This sort of step missed our check against measurements. Against 4 measured apparent activation energies, of silanes with silica's OH and of water with Al–CH₃, with zero-point terms added, r²SCAN+rVV10 was off by 0.27 eV on average (31% of their mean size), and too low in 2. On the same structures the error was 0.26 eV (30%) in HSE06-D3(BJ), 0.28 eV (33%) in rev-vdW-DF2, 0.48 eV (56%) in RPBE. Of 5 differences over 0.3 eV between those cases, r²SCAN+rVV10 had the right sign in 3, and was off by 0.45 eV (55%) on average. One reference was measured in supercritical CO₂, and one is our slope through two measured rates. No barrier of a metal precursor, or on a nitride, was checked. As a rough test of energies, one molecule's ligand exchanges in r²SCAN+rVV10 released this share of a whole cycle's measured heat, which includes the film's condensation: 72% for Al₂O₃. These checks, and any counts of repeated searches, are from calculations in our DFT code, another code. On our DFT code's structures for 81 cases, VASP's barriers and energies differed from that code's by a mean 0.016 eV in r²SCAN+rVV10 (1.4% of their mean size), by 0.009 eV or less in HSE06-D3(BJ) and RPBE (under 1%), and by 0.031 eV in rev-vdW-DF2 (3%). In the 38 quickest of 64 cases that were repeated whole, r²SCAN+rVV10's values differed by a median 0.013 eV (1%). But three of those searches ended with another path or site, and had values up to fourfold, or 1.5 eV, apart.", "In 97 random steps of this kind, searched with one potential, a second search with twice the tries found a path more than 0.1 eV lower, or one with no barrier, in 16, where barriers averaged 0.9 eV. Three slower ones hadn't ended, and neither search can find a mechanism that wasn't among its routes.", "In our DFT code, a finer k-mesh moved barriers and reaction energies by under 0.01 eV on average (under 1%), and by 0.17 eV at most.", "Energies are electronic ones, extrapolated to no smearing, with no zero-point, thermal or entropy terms and no spin–orbit coupling. They hold for this slab and coverage, and the slab's size wasn't varied for this case."], "reacting_bonds": {"site_and_mechanism": "at an NH₂ bonded to one Si, with the proton of a neighbour, an NH bonded to two Si", "bonds_to_form": ["H128–H161", "Al160–N134"], "bonds_to_break": ["N104–H128", "Al160–H161"], "pairs_that_the_search_drew_together": ["H140–N104"], "bonds_free_to_break_or_stay": ["N134–H140"]}, "outcome": "One saddle was found on the path.", "values": [{"quantity": "barrier", "definition": "The energy of the saddle less that of the adsorbed complex. The path itself starts 0.18 eV above the latter, and no barrier between those two was calculated.", "eV": {"r²SCAN+rVV10": 1.14, "CCSD(T) on a cluster": 1.36, "HSE06-D3(BJ)": 1.22, "rev-vdW-DF2": 1.12, "RPBE": 1.39, "ωB97M-V on a cluster": 1.36}, "agreement": "The slab's 3 methods with dispersion span 0.10 eV, or 9% of r²SCAN+rVV10's value.", "zero_point_term_to_add_eV": {"r²SCAN+rVV10": -0.14}}, {"quantity": "saddle's energy from the gas", "definition": "The energy of the saddle less that of the reactants apart. It's negative where the saddle lies below the gas's level.", "eV": {"r²SCAN+rVV10": -0.52, "CCSD(T) on a cluster": -0.32, "HSE06-D3(BJ)": -0.5, "rev-vdW-DF2": -0.37, "RPBE": 0.6, "ωB97M-V on a cluster": -0.27}, "agreement": "The slab's 3 methods with dispersion agree on the sign, and span 0.15 eV, or 29% of r²SCAN+rVV10's value. RPBE, without dispersion, has the opposite sign to r²SCAN+rVV10.", "zero_point_term_to_add_eV": {"r²SCAN+rVV10": -0.02}}, {"quantity": "reverse barrier", "definition": "The energy of the saddle less that of the path's end.", "eV": {"r²SCAN+rVV10": 0.7, "CCSD(T) on a cluster": 0.94, "HSE06-D3(BJ)": 0.72, "rev-vdW-DF2": 0.79, "RPBE": 1.12, "ωB97M-V on a cluster": 0.95}, "agreement": "The slab's 3 methods with dispersion span 0.09 eV, or 13% of r²SCAN+rVV10's value.", "zero_point_term_to_add_eV": {"r²SCAN+rVV10": 0.04}}, {"quantity": "adsorption energy", "definition": "The energy of the adsorbed complex less that of the reactants apart. It's negative where the gas binds, before it reacts. Only places near the reacting sites were searched.", "eV": {"r²SCAN+rVV10": -1.66, "CCSD(T) on a cluster": -1.67, "HSE06-D3(BJ)": -1.71, "rev-vdW-DF2": -1.49, "RPBE": -0.79, "ωB97M-V on a cluster": -1.63}, "agreement": "The slab's 3 methods with dispersion agree on the sign, and span 0.22 eV, or 13% of r²SCAN+rVV10's value. RPBE, without dispersion, has the same sign as r²SCAN+rVV10.", "zero_point_term_to_add_eV": {"r²SCAN+rVV10": 0.11}}, {"quantity": "reaction energy", "definition": "The energy of the products apart less that of the reactants apart. It's negative where the step releases energy. The surface after was relaxed from this path's end, and may not be in its lowest form.", "eV": {"r²SCAN+rVV10": -1.14, "CCSD(T) on a cluster": -1.19, "HSE06-D3(BJ)": -1.13, "rev-vdW-DF2": -1.1, "RPBE": -0.58, "ωB97M-V on a cluster": -1.13}, "agreement": "The slab's 3 methods with dispersion agree on the sign, and span 0.04 eV, or 4% of r²SCAN+rVV10's value. RPBE, without dispersion, has the same sign as r²SCAN+rVV10.", "zero_point_term_to_add_eV": {"r²SCAN+rVV10": -0.14}}, {"quantity": "reaction energy to the lowest product found", "definition": "The same equation's energy, to the lowest product of a separate search over sites and conformers, which a learned potential proposed and DFT relaxed. No path to that product was calculated. This case's series take this value. Its route or site, before it relaxed: at an NH bonded to two Si, with that group's own hydrogen. In it N97 is bonded to Si70, Si86 and Al160; Al160 is bonded to N97, C162, C166, N144 and N152. It's the lower of the two in r²SCAN+rVV10, but in RPBE the product of the plain reaction energy lies lower.", "eV": {"r²SCAN+rVV10": -1.58, "HSE06-D3(BJ)": -1.56, "rev-vdW-DF2": -1.41, "RPBE": -0.37}, "agreement": "The slab's 3 methods with dispersion agree on the sign, and span 0.17 eV, or 11% of r²SCAN+rVV10's value. RPBE, without dispersion, has the same sign as r²SCAN+rVV10."}, {"quantity": "reaction energy before anything leaves", "definition": "The energy of the path's end less that of the reactants apart.", "eV": {"r²SCAN+rVV10": -1.22, "CCSD(T) on a cluster": -1.26, "HSE06-D3(BJ)": -1.22, "rev-vdW-DF2": -1.15, "RPBE": -0.52, "ωB97M-V on a cluster": -1.22}, "agreement": "The slab's 3 methods with dispersion agree on the sign, and span 0.07 eV, or 6% of r²SCAN+rVV10's value. RPBE, without dispersion, has the same sign as r²SCAN+rVV10.", "zero_point_term_to_add_eV": {"r²SCAN+rVV10": -0.06}}, {"quantity": "desorption energy of what leaves", "definition": "The energy of the products apart less that of the path's end. It includes the surface's relaxation afterwards, and no barrier to it was searched for.", "eV": {"r²SCAN+rVV10": 0.08, "CCSD(T) on a cluster": 0.07, "HSE06-D3(BJ)": 0.09, "rev-vdW-DF2": 0.06, "RPBE": -0.06, "ωB97M-V on a cluster": 0.09}, "agreement": "The slab's 3 methods with dispersion agree on the sign, and span 0.03 eV. RPBE, without dispersion, has the opposite sign to r²SCAN+rVV10.", "zero_point_term_to_add_eV": {"r²SCAN+rVV10": -0.08}}], "rate_constants": {"about": "log₁₀ of rates in s⁻¹ over one saddle at one site, by harmonic transition-state theory. Each takes its method's energies, and r²SCAN+rVV10's quantum vibrations of the atoms that the zero-point terms cover, with those under 50 cm⁻¹ raised to that. The spread is that of the methods with dispersion. It isn't the whole error, since tunnelling, other paths, anharmonic motion and the other atoms' entropy are left out. None is given where a barrier is too low for the theory, or from a molecule that the method binds by under 3kT. They haven't been checked against measurements, and aren't rates of growth or etching.", "tables": [{"of": "From the gas over the saddle. It's for a free site and an ideal gas at 1 Torr, and holds while adsorbed molecules mostly desorb again. None is given where they would mostly fill the site.", "rates": [{"celsius": 300, "log10_per_second": {"r²SCAN+rVV10": null, "CCSD(T) on a cluster": null, "HSE06-D3(BJ)": null, "rev-vdW-DF2": 2.8, "RPBE": -5.7, "ωB97M-V on a cluster": null}}, {"celsius": 400, "log10_per_second": {"r²SCAN+rVV10": 3.5, "CCSD(T) on a cluster": 1.9, "HSE06-D3(BJ)": 3.3, "rev-vdW-DF2": 2.3, "RPBE": -5.0, "ωB97M-V on a cluster": 1.6}, "spread_in_decades": 1.9}]}, {"of": "From the adsorbed complex over the saddle. The molecule can desorb instead, so this doesn't rank gases by how readily they react.", "rates": [{"celsius": 100, "log10_per_second": {"r²SCAN+rVV10": -0.9, "CCSD(T) on a cluster": -3.9, "HSE06-D3(BJ)": -2.0, "rev-vdW-DF2": -0.8, "RPBE": -4.3, "ωB97M-V on a cluster": -4.0}, "spread_in_decades": 3.2}, {"celsius": 200, "log10_per_second": {"r²SCAN+rVV10": 2.0, "CCSD(T) on a cluster": -0.4, "HSE06-D3(BJ)": 1.1, "rev-vdW-DF2": 2.1, "RPBE": -0.7, "ωB97M-V on a cluster": -0.4}, "spread_in_decades": 2.5}, {"celsius": 300, "log10_per_second": {"r²SCAN+rVV10": 3.9, "CCSD(T) on a cluster": 1.9, "HSE06-D3(BJ)": 3.2, "rev-vdW-DF2": 4.0, "RPBE": 1.7, "ωB97M-V on a cluster": 1.9}, "spread_in_decades": 2.1}, {"celsius": 400, "log10_per_second": {"r²SCAN+rVV10": 5.2, "CCSD(T) on a cluster": 3.6, "HSE06-D3(BJ)": 4.6, "rev-vdW-DF2": 5.3, "RPBE": 3.3, "ωB97M-V on a cluster": 3.5}, "spread_in_decades": 1.8}]}]}, "notes": ["HSE06-D3(BJ)'s exact exchange is on VASP's coarser grid (PRECFOCK = Fast). "], "states": {"about": "All of these are r²SCAN+rVV10's, unless a key names another method. An atom's number is its place in the cell, and a bonded neighbour is any atom within about 1.3 times the sum of the covalent radii, which at a saddle can be a mere contact. Energies count from the surface before the step, with any arriving gas far away. An imaginary wavenumber is from DFT's curvature along a direction that the optimiser's model gave, so its size is roughly a lower limit. Stiff vibrations are the harmonic ones above 1300 cm⁻¹, of the atoms around the reacting bonds alone. A slab's gap and edges are those of the whole thin slab at its k-points, surface states and underside included, so they aren't the material's own. Where a molecule has no bound empty level, its LUMO is a state of its box. The dipole is the whole cell's, and is positive where its positive end is on top. Bader's charges are from VASP's smooth valence density, in basins that critic2 found, and in tests lay up to 0.23 e from those of our DFT code (about 6% of Si's, and 10% of H's). ", "in_order": [{"state": "the surface before the step", "is": "a minimum", "lengths_Å": {"N104–H128": 1.02, "H140–N104": 2.23, "N134–H140": 1.01}, "stiff_vibrations_per_cm": [1527, 3393, 3502, 3603], "bonded_neighbours_Å": {"N104": "H128 1.02, Si68 1.71, Si91 1.71", "H128": "N104 1.02", "N134": "H140 1.01, H137 1.01, Si86 1.73", "H140": "N134 1.01"}, "bader_charges_e": {"N104": -2.02, "H128": 0.47, "N134": -1.67, "H140": 0.46}, "gap_eV": {"r²SCAN+rVV10": 3.7, "HSE06-D3(BJ)": 4.14}, "band_edges_from_the_vacuum_eV": {"r²SCAN+rVV10": {"highest_filled": -4.24, "lowest_empty": -0.54}, "HSE06-D3(BJ)": {"highest_filled": -4.86, "lowest_empty": -0.72}}, "dipole_e_Å": 0.75}, {"state": "the arriving gas", "is": "a molecule of AlC₂H₇", "lengths_Å": {"Al160–H161": 1.59}, "bonded_neighbours_Å": {"Al160": "H161 1.59, C162 1.95, C166 1.95", "H161": "Al160 1.59"}, "bader_charges_e": {"Al160": 2.22, "H161": -0.73}, "homo_lumo_gap_eV": {"r²SCAN+rVV10": 5.48, "HSE06-D3(BJ)": 6.14}}, {"state": "the adsorbed complex", "is": "a minimum off the path, the lowest that was found with the gas whole, which may lie at another site", "energy_eV": -1.66, "lengths_Å": {"Al160–H161": 1.63, "Al160–N134": 2.0, "Al160–H137": 2.47}, "bonded_neighbours_Å": {"N134": "H137 1.02, H140 1.03, Si86 1.78, Al160 2.00", "H137": "N134 1.02", "Al160": "H161 1.63, C162 1.98, C166 1.98, N134 2.00", "H161": "Al160 1.63"}, "bader_charges_e": {"N134": -1.77, "H137": 0.45, "Al160": 2.29, "H161": -0.75, "sum over the atoms from the gas": -0.01}, "gap_eV": {"r²SCAN+rVV10": 4.1, "HSE06-D3(BJ)": 4.68}, "dipole_e_Å": -0.01}, {"state": "the path's start", "is": "a minimum", "energy_eV": -1.48, "lengths_Å": {"H128–H161": 2.68, "Al160–N134": 1.99, "N104–H128": 1.03, "Al160–H161": 1.62, "H140–N104": 1.86, "N134–H140": 1.04}}, {"state": "the saddle", "is": "a saddle", "energy_eV": -0.52, "lengths_Å": {"H128–H161": 0.95, "Al160–N134": 1.84, "N104–H128": 1.43, "Al160–H161": 1.77, "H140–N104": 1.04, "N134–H140": 1.88}, "angles_deg": {"N104–H128–H161": 170, "Al160–H161–H128": 106, "H161–Al160–N134": 97, "H140–N134–Al160": 93}, "imaginary_wavenumber_per_cm": 633, "bonded_neighbours_Å": {"N104": "H140 1.04, Si68 1.76, Si91 1.76", "H128": "H161 0.95", "N134": "H137 1.02, Si86 1.72, Al160 1.84", "H140": "N104 1.04", "Al160": "H161 1.77, N134 1.84, C162 1.97, C166 1.98", "H161": "H128 0.95, Al160 1.77"}, "bader_charges_e": {"N104": -1.93, "H128": 0.34, "N134": -1.95, "H140": 0.49, "Al160": 2.31, "H161": -0.51}, "gap_eV": {"r²SCAN+rVV10": 4.05, "HSE06-D3(BJ)": 4.6}, "dipole_e_Å": 0.21}, {"state": "the path's end", "is": "a minimum", "energy_eV": -1.22, "lengths_Å": {"H128–H161": 0.75, "Al160–N134": 1.78, "N104–H128": 4.73, "Al160–H161": 2.9, "H140–N104": 1.02, "N134–H140": 2.83}, "bonded_neighbours_Å": {"N104": "H140 1.02, Si68 1.71, Si91 1.71", "H128": "H161 0.75", "N134": "H137 1.03, Si86 1.72, Al160 1.78", "H140": "N104 1.02", "Al160": "N134 1.78, C166 1.95, C162 1.95", "H161": "H128 0.75"}, "bader_charges_e": {"N104": -2.02, "H128": -0.04, "N134": -2.04, "H140": 0.47, "Al160": 2.29, "H161": 0.03}, "gap_eV": {"r²SCAN+rVV10": 3.73, "HSE06-D3(BJ)": 4.24}, "dipole_e_Å": 0.59}, {"state": "the surface after the step", "is": "a minimum", "lengths_Å": {"Al160–N134": 1.78, "H140–N104": 1.02, "N134–H140": 2.85}, "bonded_neighbours_Å": {"N104": "H140 1.02, Si68 1.71, Si91 1.71", "N134": "H137 1.03, Si86 1.72, Al160 1.78", "H140": "N104 1.02", "Al160": "N134 1.78, C166 1.95, C162 1.95"}, "bader_charges_e": {"N104": -2.02, "N134": -2.04, "H140": 0.46, "Al160": 2.28}, "gap_eV": {"r²SCAN+rVV10": 3.64, "HSE06-D3(BJ)": 4.14}, "band_edges_from_the_vacuum_eV": {"r²SCAN+rVV10": {"highest_filled": -4.44, "lowest_empty": -0.8}, "HSE06-D3(BJ)": {"highest_filled": -5.02, "lowest_empty": -0.88}}, "dipole_e_Å": 0.59}, {"state": "the leaving gas", "is": "a molecule of H₂", "lengths_Å": {"H128–H161": 0.74}, "stiff_vibrations_per_cm": [4378], "bonded_neighbours_Å": {"H128": "H161 0.74", "H161": "H128 0.74"}, "bader_charges_e": {"H128": -0.02, "H161": 0.02}, "homo_lumo_gap_eV": {"r²SCAN+rVV10": 10.86, "HSE06-D3(BJ)": 11.46}}]}, "structures": {"about": "Positions in Å of the reacting groups and the atoms that hold them, with the vacuum along +z. The slab is periodic in its plane, so two bonded atoms may be printed a cell apart. The minima and saddles are r²SCAN+rVV10's.", "the path's start": "Si68 2.68 7.39 11.55; Si86 1.51 9.84 12.99; Si91 1.15 5.16 13.02; N104 2.20 6.52 12.95; H128 2.99 6.41 13.59; N134 1.74 8.83 14.46; H137 0.90 9.03 15.01; H140 1.62 7.86 14.10; Al160 3.09 8.57 15.91; H161 4.41 8.14 15.07; C162 3.21 10.30 16.89; H163 2.55 11.06 16.47; H164 4.22 10.72 16.90; H165 2.92 10.18 17.94; C166 2.31 7.05 16.91; H167 2.23 6.16 16.27; H168 2.93 6.77 17.77; H169 1.31 7.26 17.30", "the saddle": "Si68 2.68 7.42 11.53; Si86 1.50 9.82 13.06; Si91 1.16 5.14 13.02; N104 2.17 6.58 12.99; H128 3.20 6.89 13.93; N134 1.70 8.91 14.50; H137 0.77 8.74 14.86; H140 1.62 7.31 13.50; Al160 2.92 8.21 15.70; H161 3.84 7.26 14.52; C162 4.22 9.42 16.55; H163 3.71 9.90 17.40; H164 4.61 10.23 15.93; H165 5.07 8.88 16.97; C166 2.09 6.85 16.88; H167 2.37 5.82 16.65; H168 2.37 7.02 17.92; H169 0.99 6.89 16.83", "the path's end": "Si68 2.67 7.40 11.55; Si86 1.53 9.81 13.04; Si91 1.15 5.15 13.02; N104 2.20 6.50 12.93; H128 4.53 8.05 16.74; N134 1.95 8.91 14.44; H137 1.78 7.92 14.22; H140 2.98 6.41 13.59; Al160 2.10 9.14 16.19; H161 4.82 8.16 16.05; C162 2.50 10.87 17.02; H163 2.28 11.72 16.38; H164 3.57 10.93 17.28; H165 1.95 11.00 17.95; C166 1.74 7.56 17.28; H167 2.07 6.65 16.77; H168 2.22 7.58 18.27; H169 0.66 7.45 17.46"}, "run_times": ["search for the step's paths with the learned potential PET-MAD and D3(BJ) (169 atoms): 9,152 s on 16 vCPUs (AMD EPYC).", "first guesses at the step's saddles with the learned potential PET-MAD and D3(BJ) (169 atoms): 797 s on 16 vCPUs (AMD EPYC).", "searches for saddles and their ends with a learned potential, and not DFT, 3 runs (169 atoms): 41 to 395 s each on one shared H100.", "relaxations with a learned potential, and not DFT, 2 runs (167 to 169 atoms): 28 to 63 s each on one shared H100.", "checks of the proposed structures with the learned potential PET-MAD and D3(BJ), 2 runs (169 atoms): 66 to 548 s each on 8 vCPUs (AMD EPYC).", "search for the lowest product with the learned potential PET-MAD and D3(BJ) (169 atoms): 685 s on 16 vCPUs (Intel Xeon).", "single points of a molecule or a capped cluster in HSE06-D3(BJ), ωB97M-V, r²SCAN+rVV10, in a triple-zeta basis, in PySCF, 7 runs (2 to 27 atoms): 8 to 289 s each on 8 vCPUs (AMD EPYC, Intel Xeon).", "CCSD(T) of a molecule or a capped cluster in a triple-zeta basis, with MP2 in a quadruple-zeta one, in PySCF, 3 runs (2 to 17 atoms): 5 to 204 s each on 8 vCPUs (AMD EPYC, Intel Xeon).", "CCSD(T) of a molecule or a capped cluster in a triple-zeta basis, with MP2 in a quadruple-zeta one, in PySCF, 4 runs (25 to 27 atoms): 910 to 1,245 s each on 16 vCPUs (AMD EPYC, Intel Xeon)."]}